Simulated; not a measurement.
{"formula": "Si2CN4", "space_group": "Aea2", "property": "a dopant's or impurity's charge states, levels and formation energy", "of": {"defect": "Fe on Si's site"}, "series": ["Guests on Si's site in Si2CN4 (Aea2)", "Fe on Si's site in different crystals"], "results": {"r²SCAN": {"method": {"name": "r²SCAN supercell at one k-point, searched from several starting structures in PBEsol, corrected for its size, and set against HSE06's band edges, with the energies of the states that are stable or nearly so from a larger supercell of 168 atoms", "program": "VASP 6.6.1 for the supercells and the alignment of the band edges, and our DFT code for the host's permittivities, gap in HSE06 and competing phases, with our own scripts for the search, the relaxations and the size correction", "known_error": "As it's run here, against 45 measured levels of 3d metals on a site (19 in Si or Ge), this method was 0.21 eV off on average, or 17% of the gap (101% at worst), and mostly too high, where guessing mid-gap is 24% off. Any that it didn't find in the gap (8) count as at its edge. That missed our pass mark, since it often mistook the change from one guest to another. As it's run here, 30 levels of 3d metals were 0.19 eV from measured ones on average, or 22% of their mean depth, and mostly too high. Any that it didn't find in the gap (1) count as at its edge. The tests of the method as it's run here weren't blind: the calculation, and our rules for which values count, were refined after results on those cases had been seen, though nothing was fitted to them. With earlier builds and no larger supercell, a blind test passed our mark on 28 levels of Ti to Cu, nearly all in tetrahedral semiconductors, whose depths were 0.18 eV from measured ones on average (21% of the mean depth), though both in gaps of over 3.5 eV were 0.8 eV too high. Formation energies were checked only for 8 interstitial 3d metals in Si, and were 0.43 eV (16%) from measured ones on average, and mostly too low.", "formation_energies": "They are VASP's, all lowered by 0.08 eV, which is our DFT code's difference from it on single points at a charge of −1, each with its own elements. That is because VASP's PAW files here are lighter."}, "values": {"host_band_gap_in_HSE06_eV": 5.77, "stable_charges": [1, 0, -1, -2], "transition_levels": [{"charges": "+1/0", "above_valence_band_eV": 0.69, "below_conduction_band_eV": 5.08}, {"charges": "0/-1", "above_valence_band_eV": 1.42, "below_conduction_band_eV": 4.35}, {"charges": "-1/-2", "above_valence_band_eV": 4.19, "below_conduction_band_eV": 1.58}], "formation_energy_with_fermi_level_at_valence_band_top_eV": {"+2": 1.61, "+1": 1.6, "0": 2.29, "-1": 3.71, "-2": 7.9, "-3": 14.39}, "formation_energy_with_fermi_level_in_mid_gap_eV": 0.82, "growth_for_these_energies": {"chemical_potentials_from_elements_at_0_K_eV": {"Fe": -0.31, "Si": -2.98}, "in_equilibrium_with": ["the phases into which the crystal would decompose, in its place", "solid FeN from the Materials Project", "solid Si₃N₄ from the Materials Project"]}, "unpaired_electrons": {"+1": null, "0": 4, "-1": 5, "-2": 4}, "capture_of_a_carrier": {"charge_before": -2, "captures": "hole", "zero_phonon_line_eV": 4.19, "relaxation_energy_eV": 0.64, "mean_phonon_energy_meV": 106, "huang_rhys_factor": null, "classical_barrier_to_nonradiative_capture_eV": 4.88, "emission_peak_if_radiative_eV": 3.55, "emission_width_at_300_K_eV": 0.63}}, "bader_charges": {"method": "Bader's partition of r²SCAN's density in our DFT code, on VASP's structures and spins, in units of e. They are usually much smaller than formal charges.", "by_the_cell's_charge": {"+1": {"guest": 1.64, "atom_that_it_replaces": 3.25, "nearest_neighbours": [{"element": "N", "count": 4, "mean_charge": -1.74, "in_the_perfect_crystal": -2.26}]}, "0": {"guest": 1.64, "atom_that_it_replaces": 3.25, "nearest_neighbours": [{"element": "N", "count": 4, "mean_charge": -1.87, "in_the_perfect_crystal": -2.26}]}, "−1": {"guest": 1.64, "atom_that_it_replaces": 3.25, "nearest_neighbours": [{"element": "N", "count": 4, "mean_charge": -2.02, "in_the_perfect_crystal": -2.26}]}, "−2": {"guest": 1.3, "atom_that_it_replaces": 3.25, "nearest_neighbours": [{"element": "N", "count": 4, "mean_charge": -2.09, "in_the_perfect_crystal": -2.26}]}}}, "second_code": {"method": "Our DFT code repeated the stable states in r²SCAN as single points on VASP's structures and spins, with its own PAW files and its own energies of the elements. It then searched each for a lower electronic state, with the spin free and the atoms held. The structures, the band edges, any change in a larger supercell and any hydrogen-like estimate are taken from the first calculation, so those aren't checked.", "levels_above_valence_band": {"(+1/0)": {"VASP_eV": 0.69, "dft_eV": 0.72, "difference_as_percent_of_the_gap": 0.5}, "(0/−1)": {"VASP_eV": 1.42, "dft_eV": 1.45, "difference_as_percent_of_the_gap": 0.4}, "(−1/−2)": {"VASP_eV": 4.19, "dft_eV": 4.2, "difference_as_percent_of_the_gap": 0.1}}, "formation_energy_from_the_elements_in_mid_gap": {"VASP_eV": 3.57, "dft_eV": 3.49, "difference_as_percent": -2.3}, "search_by_charge": {"+1": "It found no state more than 0.05 eV lower.", "0": "It found no state more than 0.05 eV lower.", "−1": "It found no state more than 0.05 eV lower.", "−2": "It found no state more than 0.05 eV lower."}}}, "HSE06": {"method": {"name": "HSE06 supercell at one k-point, with the atoms relaxed from where r²SCAN left them after a search in PBEsol, and also from where the other hybrid did, and corrected for its size, with r²SCAN's changes of energy in a larger supercell of 168 atoms", "program": "Our DFT code, after the semilocal runs in VASP 6.6.1, with our own scripts for the search, the relaxations and the size correction", "known_error": "As it's run here, against 45 measured levels of 3d metals on a site (19 in Si or Ge), this method was 0.18 eV off on average, or 16% of the gap (101% at worst), where guessing mid-gap is 24% off. Any that it didn't find in the gap (7) count as at its edge. That missed our pass mark, since it often mistook the change from one guest to another. As it's run here, 30 levels of 3d metals were 0.18 eV from measured ones on average, or 21% of their mean depth. Any that it didn't find in the gap (5) count as at its edge. The tests of the method as it's run here weren't blind: the calculation, and our rules for which values count, were refined after results on those cases had been seen, though nothing was fitted to them."}, "values": {"host_band_gap_eV": 5.78, "stable_charges": [1, 0, -1, -2], "transition_levels": [{"charges": "+1/0", "above_valence_band_eV": 0.07, "below_conduction_band_eV": 5.72}, {"charges": "0/-1", "above_valence_band_eV": 0.88, "below_conduction_band_eV": 4.9}, {"charges": "-1/-2", "above_valence_band_eV": 3.84, "below_conduction_band_eV": 1.95}], "capture_of_a_carrier": {"charge_before": -2, "captures": "hole", "zero_phonon_line_eV": 3.84, "relaxation_energy_eV": 0.71, "mean_phonon_energy_meV": 110, "huang_rhys_factor": 6.5, "classical_barrier_to_nonradiative_capture_eV": 3.45, "emission_peak_if_radiative_eV": 3.13, "emission_width_at_300_K_eV": 0.67}}}, "DD-RSH-CAM": {"method": {"name": "DD-RSH-CAM supercell at one k-point, with the atoms relaxed from where r²SCAN left them after a search in PBEsol, and also from where the other hybrid did, and corrected for its size, with r²SCAN's changes of energy in a larger supercell of 168 atoms", "program": "Our DFT code, after the semilocal runs in VASP 6.6.1, with our own scripts for the search, the relaxations and the size correction", "known_error": "As it's run here, against 42 measured levels of 3d metals on a site (19 in Si or Ge), this method was 0.23 eV off on average, or 19% of the gap (89% at worst), where guessing mid-gap is 24% off. Any that it didn't find in the gap (7) count as at its edge. That missed our pass mark, since it often mistook the change from one guest to another. It gave no value for 3 more. As it's run here, 27 levels of 3d metals were 0.44 eV from measured ones on average, or 51% of their mean depth. We count that as a miss. Any that it didn't find in the gap (7) count as at its edge. It gave no value for 3 more, which may be the harder ones. The tests of the method as it's run here weren't blind: the calculation, and our rules for which values count, were refined after results on those cases had been seen, though nothing was fitted to them."}, "values": {"host_band_gap_eV": 7.46, "stable_charges": [1, 0, -1, -2], "further_charges_may_be_stable": true, "transition_levels": [{"charges": "+1/0", "above_valence_band_eV": 0.91, "below_conduction_band_eV": 6.55}, {"charges": "0/-1", "above_valence_band_eV": 1.64, "below_conduction_band_eV": 5.82}, {"charges": "-1/-2", "above_valence_band_eV": 5.06, "below_conduction_band_eV": 2.39}], "capture_of_a_carrier": {"charge_before": -2, "captures": "hole", "zero_phonon_line_eV": 5.06, "relaxation_energy_eV": 0.88, "mean_phonon_energy_meV": 111, "huang_rhys_factor": 7.9, "classical_barrier_to_nonradiative_capture_eV": 4.97, "emission_peak_if_radiative_eV": 4.18, "emission_width_at_300_K_eV": 0.75}}}}, "agreement": "The functionals r²SCAN, HSE06 and DD-RSH-CAM agree that this defect can turn positive (a donor level) or negative (an acceptor level), and that it is stable at a charge of +1, 0, −1 and −2. A level counts here however deep it is, and needn't dope the crystal. Further charges may be stable in DD-RSH-CAM. Of the levels that can be compared, (+1/0) differs most: r²SCAN, HSE06 and DD-RSH-CAM put it 12%, 1% and 12% of the way up their gaps, and differ by 11% of the gap. These results aren't independent: the hybrids start from r²SCAN's structures and spins, or from each other's, and try no other charge, and r²SCAN takes HSE06's band edges.", "formation_energy_from_the_elements_in_mid_gap": {"about": "The guest comes from its element at 0 K, and any atom that it replaces returns to its own, so no compound limits their chemical potentials. The Fermi level is in the middle of HSE06's gap, and each method has its own lowest charge there. The elements have r²SCAN's structures and magnetic orders in each method, but for weak moments and moves worth under 0.05 eV, and any change that r²SCAN found in a larger supercell is added in each. Unless it's noted otherwise, the r²SCAN and rev-vdW-DF2 values are VASP's, shifted by our DFT code's difference from it on single points in r²SCAN. The HSE06 value comes from the same code and supercells as its levels, with no dispersion forces. The rev-vdW-DF2 value comes from single points in VASP on r²SCAN's structures and spins, at each charge within 0.5 eV of the lowest in r²SCAN. HSE06's and rev-vdW-DF2's formation energies haven't been checked against measurements. HSE06's value rests on elemental Fe, and a hybrid is poorly suited to a magnetic metal.", "r²SCAN": {"program": "VASP, shifted towards our DFT code", "charge": -1, "energy_eV": 3.49}, "HSE06": {"program": "our DFT code", "charge": -1, "energy_eV": 2.99, "by_charge_with_fermi_level_at_valence_band_top_eV": {"+1": 4.93, "0": 5.0, "−1": 5.88, "−2": 9.71}}, "rev-vdW-DF2": {"program": "VASP, shifted towards our DFT code", "charge": -1, "energy_eV": 3.82}, "agreement": {"on_the_sign": "they agree", "spread_eV": 0.83, "spread_as_percent_of_the_mean_size": 24}}, "explaining_quantities": {"about": "These are for the first supercell, and the charges that came out stable, except those whose energy is only an estimate. Each functional relaxes from the last one's structure, and stops once it's predicted to gain under 8 meV more (16 in r²SCAN, after its first step), so distances may be a few hundredths of an Å off its own minimum, or still the last one's. One k-point can split bonds that should be equal, by as much as 6% for a soft centre in a narrow gap, and so a splitting of that size doesn't show a real distortion. A guest's move off its site may be false too. Orbitals are Kohn–Sham ones at the supercell's one k-point, which misses the band edges, and count from that functional's own valence-band top with no correction for the cell's charge, so they aren't transition levels. The nearest atoms needn't all be bonded.", "host_band_edges_on_r²SCAN's_structure_with_the_mean_potentials_aligned": {"r²SCAN": {"valence_band_top_eV": 0.0, "conduction_band_bottom_eV": 4.94}, "HSE06": {"valence_band_top_eV": -0.61, "conduction_band_bottom_eV": 5.17}}, "host_static_permittivity_in_r²SCAN_principal_values": [5.0, 5.1, 8.9], "r²SCAN": {"moments_and_shares": "within VASP's atomic spheres", "nearest_atoms_of_the_replaced_atom_Å": {"N": [1.69, 1.72, 1.73, 1.73]}, "by_charge": {"+1": {"is_settled": false, "nearest_atoms_Å": {"N": [1.8, 1.81, 1.82, 1.83]}, "guest_off_its_site_Å": 0.09, "largest_move_of_a_host_atom_Å": 0.5, "the_cell's_moment_μB": 3, "moment_on_the_guest_μB": 2.69, "highest_filled_orbital": {"eV": -0.03, "percent_on_the_guest": 16}, "lowest_empty_orbital": {"eV": 0.49, "percent_on_the_guest": 42}}, "0": {"nearest_atoms_Å": {"N": [1.84, 1.85, 1.86, 1.89]}, "guest_off_its_site_Å": 0.14, "largest_move_of_a_host_atom_Å": 0.64, "the_cell's_moment_μB": 4, "moment_on_the_guest_μB": 3.28, "highest_filled_orbital": {"eV": 0.23, "percent_on_the_guest": 26}, "lowest_empty_orbital": {"eV": 0.68, "percent_on_the_guest": 45}}, "-1": {"nearest_atoms_Å": {"N": [1.89, 1.91, 1.93, 1.95]}, "guest_off_its_site_Å": 0.16, "largest_move_of_a_host_atom_Å": 0.55, "the_cell's_moment_μB": 5, "moment_on_the_guest_μB": 3.92, "highest_filled_orbital": {"eV": 0.51, "percent_on_the_guest": 29}, "lowest_empty_orbital": {"eV": 2.52, "percent_on_the_guest": 90}}, "-2": {"nearest_atoms_Å": {"N": [1.94, 1.99, 1.99, 2.03]}, "guest_off_its_site_Å": 0.25, "largest_move_of_a_host_atom_Å": 0.76, "the_cell's_moment_μB": 4, "moment_on_the_guest_μB": 3.45, "highest_filled_orbital": {"eV": 3.28, "percent_on_the_guest": 93}, "lowest_empty_orbital": {"eV": 4.4, "percent_on_the_guest": 93}}}}, "HSE06": {"moments_and_shares": "Hirshfeld's and Voronoi's, in our DFT code", "nearest_atoms_of_the_replaced_atom_Å": {"N": [1.69, 1.72, 1.73, 1.73]}, "by_charge": {"+1": {"nearest_atoms_Å": {"N": [1.79, 1.81, 1.82, 1.85]}, "guest_off_its_site_Å": 0.09, "largest_move_of_a_host_atom_Å": 0.49, "the_cell's_moment_μB": 3, "moment_on_the_guest_μB": 3.16, "highest_filled_orbital": {"eV": -0.05, "percent_on_the_guest": 1}, "lowest_empty_orbital": {"eV": 0.87, "percent_on_the_guest": 22}}, "0": {"nearest_atoms_Å": {"N": [1.84, 1.85, 1.85, 1.91]}, "guest_off_its_site_Å": 0.11, "largest_move_of_a_host_atom_Å": 0.44, "the_cell's_moment_μB": 4, "moment_on_the_guest_μB": 3.65, "highest_filled_orbital": {"eV": 0.08, "percent_on_the_guest": 6}, "lowest_empty_orbital": {"eV": 0.96, "percent_on_the_guest": 20}}, "-1": {"nearest_atoms_Å": {"N": [1.88, 1.91, 1.92, 1.93]}, "guest_off_its_site_Å": 0.16, "largest_move_of_a_host_atom_Å": 0.53, "the_cell's_moment_μB": 5, "moment_on_the_guest_μB": 4.05, "highest_filled_orbital": {"eV": 0.35, "percent_on_the_guest": 9}, "lowest_empty_orbital": {"eV": 4.02, "percent_on_the_guest": 78}}, "-2": {"nearest_atoms_Å": {"N": [1.95, 2.0, 2.0, 2.03]}, "guest_off_its_site_Å": 0.26, "largest_move_of_a_host_atom_Å": 0.78, "the_cell's_moment_μB": 4, "moment_on_the_guest_μB": 3.54, "highest_filled_orbital": {"eV": 2.34, "percent_on_the_guest": 83}, "lowest_empty_orbital": {"eV": 5.96, "percent_on_the_guest": 6}}}}, "DD-RSH-CAM": {"moments_and_shares": "Hirshfeld's and Voronoi's, in our DFT code", "nearest_atoms_of_the_replaced_atom_Å": {"N": [1.69, 1.72, 1.73, 1.73]}, "by_charge": {"+2": {"is_settled": false, "nearest_atoms_Å": {"N": [1.85, 1.9, 1.94, 1.95]}, "guest_off_its_site_Å": 0.12, "largest_move_of_a_host_atom_Å": 0.32, "the_cell's_moment_μB": 2, "moment_on_the_guest_μB": 4.27, "highest_filled_orbital": {"eV": -0.08, "percent_on_the_guest": 0}, "lowest_empty_orbital": {"eV": 2.45, "percent_on_the_guest": 2}}, "+1": {"nearest_atoms_Å": {"N": [1.82, 1.89, 1.97, 1.99]}, "guest_off_its_site_Å": 0.23, "largest_move_of_a_host_atom_Å": 0.45, "the_cell's_moment_μB": 3, "moment_on_the_guest_μB": 4.29, "highest_filled_orbital": {"eV": -0.08, "percent_on_the_guest": 1}, "lowest_empty_orbital": {"eV": 3.02, "percent_on_the_guest": 3}}, "0": {"nearest_atoms_Å": {"N": [1.86, 1.89, 1.91, 2.02]}, "guest_off_its_site_Å": 0.23, "largest_move_of_a_host_atom_Å": 0.47, "the_cell's_moment_μB": 4, "moment_on_the_guest_μB": 4.33, "highest_filled_orbital": {"eV": 0.01, "percent_on_the_guest": 1}, "lowest_empty_orbital": {"eV": 3.21, "percent_on_the_guest": 2}}, "-1": {"nearest_atoms_Å": {"N": [1.88, 1.91, 1.93, 1.93]}, "guest_off_its_site_Å": 0.14, "largest_move_of_a_host_atom_Å": 0.46, "the_cell's_moment_μB": 5, "moment_on_the_guest_μB": 4.35, "highest_filled_orbital": {"eV": 0.14, "percent_on_the_guest": 2}, "lowest_empty_orbital": {"eV": 6.88, "percent_on_the_guest": 60}}, "-2": {"nearest_atoms_Å": {"N": [1.98, 2.01, 2.03, 2.05]}, "guest_off_its_site_Å": 0.27, "largest_move_of_a_host_atom_Å": 0.82, "the_cell's_moment_μB": 4, "moment_on_the_guest_μB": 3.7, "highest_filled_orbital": {"eV": 1.45, "percent_on_the_guest": 74}, "lowest_empty_orbital": {"eV": 7.66, "percent_on_the_guest": 0}}}}}, "structure": {"host": {"relaxed_in": "r²SCAN", "relaxed_by": "our DFT code", "cell": {"a": 5.467, "b": 13.926, "c": 4.85}, "sites": [["Si", "8b", 0.097, 0.2023, 0], ["C", "4a", 0, 0, 0.0491], ["N", "8b", 0.0282, 0.0856, 0.0553], ["N", "8b", 0.1257, 0.228, 0.6543]], "starting_structure": "a calculated one from the Materials Project"}, "defect_in_r²SCAN": {"supercell_vectors_Å": [[10.935, 0.0, 0.0], [5.467, -6.963, -7.274], [5.467, 6.963, -7.274]], "the_16_nearest_atoms_from_the_guest_by_charge_Å": {"+1, not settled": [["N", -0.75, -1.56, 0.49], ["N", 1.61, 0.42, 0.7], ["N", 0.26, 0.43, -1.75], ["N", -1.16, 1.2, 0.75], ["C", -0.66, -2.77, 0.33], ["Si", 1.72, 0.06, 2.41], ["Si", -0.99, 1.41, -2.45], ["Si", -1.0, 1.44, 2.46], ["Si", 1.8, 0.05, -2.46], ["Si", -2.7, 1.41, -0.04], ["Si", 2.83, 1.42, -0.05], ["N", -2.49, 1.01, -1.69], ["N", 0.22, 0.45, 3.16], ["N", 2.14, -1.57, -2.14], ["N", 2.98, 1.04, -1.71], ["N", 2.03, -1.58, 2.57]], "0": [["N", -0.89, -1.6, 0.21], ["N", 0.32, 0.29, -1.8], ["N", 1.64, 0.46, 0.74], ["N", -1.16, 1.23, 0.84], ["C", -0.7, -2.8, 0.16], ["Si", -0.9, 1.33, -2.42], ["Si", 1.75, 0.1, 2.42], ["Si", -2.65, 1.42, 0.01], ["Si", -1.0, 1.47, 2.5], ["N", -2.41, 0.98, -1.65], ["Si", 1.86, 0.01, -2.47], ["Si", 2.86, 1.4, -0.02], ["N", 0.25, 0.47, 3.19], ["N", 3.02, 1.03, -1.69], ["N", 2.36, -1.59, -2.24], ["N", -0.48, 2.93, -2.09]], "-1": [["N", -0.66, -1.68, 0.57], ["N", 0.26, 0.33, -1.87], ["N", 1.73, 0.38, 0.74], ["N", -1.18, 1.34, 0.76], ["C", -0.54, -2.86, 0.38], ["Si", -0.92, 1.37, -2.48], ["Si", 1.78, 0.12, 2.4], ["Si", -1.0, 1.5, 2.43], ["Si", -2.65, 1.5, -0.04], ["Si", 1.8, 0.07, -2.51], ["Si", 2.85, 1.38, -0.04], ["N", -2.44, 1.07, -1.71], ["N", 0.25, 0.51, 3.13], ["N", 2.29, -1.55, -2.31], ["N", 3.01, 1.04, -1.73], ["N", -0.5, 2.99, -2.18]], "-2": [["N", -0.86, -1.66, 0.49], ["N", 1.79, 0.49, 0.7], ["N", 0.35, 0.27, -1.94], ["N", -1.12, 1.51, 0.76], ["C", -0.61, -2.82, 0.34], ["Si", -0.8, 1.35, -2.47], ["Si", 1.83, 0.2, 2.34], ["Si", -2.57, 1.56, -0.07], ["Si", -0.94, 1.58, 2.41], ["N", -2.36, 1.1, -1.73], ["Si", 1.89, 0.08, -2.54], ["N", 0.32, 0.59, 3.11], ["Si", 2.92, 1.43, -0.08], ["N", -0.38, 2.99, -2.17], ["N", 3.09, 1.07, -1.77], ["N", 2.15, -1.44, 2.74]]}}}, "notes": {"on all the methods": ["Charges from +2 to −4 were calculated, in a supercell of 84 atoms whose images lie 10.9 Å apart. There, at one mean-value k-point, away from Γ, VASP relaxed 100 defect structures with PBEsol, and then, with r²SCAN, the best at each charge that the defect held. A relaxation stops, often at its first step in the second functional, once it is predicted to gain under 4 meV more in the first or 8 meV in the second (16 after its first step), and that gain is counted. One that runs out of steps may have up to 50 meV left. The size correction (after Kumagai and Oba) uses a static permittivity of 5.0 to 8.9 by axis. Of the structures in PBEsol, 36 began from random distortions, at charges of +2, +1, 0, −1 and −2. Where PBEsol left other forms near the best there, the lowest few were relaxed in r²SCAN too. Last, four in PBEsol began from the best structure of a nearby charge. That stage found no clearly lower state that is counted.", "Only the nearest neighbours are listed, so longer bonds may be left out.", "Every value leaves out spin–orbit coupling, which in r²SCAN hardly changes the host's gap.", "The host was relaxed with its symmetry kept. On a coarser k-mesh that both codes took, VASP's gap with the supercell's PAW files differs from our DFT code's in HSE06 by +0.001 eV (+0.0%), and in DD-RSH-CAM by +0.026 eV (+0.4%).", "DD-RSH-CAM's share of exact exchange comes from the electronic permittivity in r²SCAN, and wasn't made self-consistent. Fitted to the screening in the random-phase approximation on r²SCAN's bands, its inverse range is 1.31 Å⁻¹.", "The search can still miss a lower structure. In 91 settled defects of a random sample, twelve further random starting structures at each charge that they held lowered the least energy at some Fermi level by over 0.1 eV in 11, in r²SCAN's first supercell. The median of those falls was 0.4 eV (17% of the gap), and the largest 1.9 eV. Counting unstable charges too, 27 of 424 states fell by over 0.1 eV. This record's values include no such further random structures.", "To scale any error here, 0.1 eV is 1.7% of this crystal's gap in HSE06. The tests and other runs of ours that the methods' notes cite mostly used earlier builds of the programs."], "on r²SCAN": ["Aligned by the mean electrostatic potential, HSE06's valence-band top lies 0.61 eV below r²SCAN's, and its conduction-band bottom 0.23 eV above r²SCAN's, whose gap is 4.94 eV with the supercell's settings. Unless it is said below, a deep level stays put while those edges move, so its depth changes by that edge's shift.", "With r²SCAN, VASP also relaxed the states that are stable or nearly so in a larger supercell, of 168 atoms whose images lie 13.9 Å apart, and corrected them likewise. That changed their energies by +0.02 eV at +2, +0.03 eV at +1, −0.01 eV at 0, +0.06 eV at −1 and +0.09 eV at −2. The results include those changes, while the structures and the relaxation that follows a capture are the first cell's. Any other charge takes the change of the nearest one that was repeated. Counting from the valence-band top, the first cell alone gave (+1/0) at 0.72 eV; (0/−1) at 1.36 eV; (−1/−2) at 4.17 eV.", "At a charge of −2, with four unpaired electrons and 94% of the atoms' spin on one Fe, it has 4 N at 1.94 to 2.03 Å, where Si had 4 N at 1.69 to 1.73 Å, and lies 0.3 Å off the site, and one N atom has moved 0.8 Å away from the defect's site. At a charge of −1, with five unpaired electrons and 86% of the atoms' spin on one Fe, it has 4 N at 1.89 to 1.95 Å, where Si had 4 N at 1.69 to 1.73 Å. At a charge of 0, with four unpaired electrons and 87% of the atoms' spin on one Fe, it has 4 N at 1.84 to 1.89 Å, where Si had 4 N at 1.69 to 1.73 Å. At a charge of +1, with three unpaired electrons and 87% of the atoms' spin on one Fe, it has 4 N at 1.80 to 1.83 Å, where Si had 4 N at 1.69 to 1.73 Å.", "By these energies the crystal can't form from N₂ at 1000 K and 1 bar (−1.03 eV for N), so, of the growths that its competing phases allow, the one that needs the least of that gas is taken, whether or not it is the best. These energies put the crystal 82 meV per atom above its competing phases of other formulas, so it is taken as level with them, which narrows the chemical potentials' range or fixes them.", "At a charge of −2 the defect can capture a hole from the valence-band top, which frees 4.19 eV. The atoms then move, by 2.2 amu^½ Å in mass-weighted distance, and give 0.64 eV to phonons, so the emission peaks at 3.55 eV. Of that relaxation, 0.24 eV is the correction for the cell's size, mostly for the ions' polarisation beyond it. The motion and its forces are only those within the cell. By the forces that set off that motion, the phonons' mean energy is 106 meV. That makes the band 0.62 eV wide at half its height in the cold, and 0.63 eV at 300 K. The two states' parabolas cross 4.9 eV up, which is the classical barrier to capture without light. Any error in HSE06's gap passes into these energies. Stiff modes rule the phonons' mean energy, and far softer ones the atoms' motion, so that Huang–Rhys factor can't be trusted. This isn't the light of a transition within Fe's own d or f shells, which wasn't calculated. The hole is taken from its band's edge, though by this method it first traps itself in this crystal, by 0.30 eV, which would lower the zero-phonon line by as much. In our tests of an earlier version of this method in GaN, emission peaks were 0.15 to 0.9 eV too low, or 4 to 26% of its gap.", "Where Fe has a partly filled d or f shell, its levels are less sure, since r²SCAN misplaces such a shell. The spin isn't settled, since in the first supercell, with one unpaired electron the charge of +1 lies only about 0.09 eV higher than with three.", "With the Fermi level at the valence-band top, the formation energy is 21.29 eV at a charge of −4. By these runs that charge is never stable, and in a larger cell the defect may not keep it.", "With the Fermi level less than 2.06 eV below the conduction-band bottom its energy is below zero, so it would form until it had pushed the Fermi level back. No growth is in equilibrium with so unstable a crystal. ", "The size correction reaches 2.6 eV in the first supercell, so the energy at a charge of −3 is less sure. HSE06 often makes so wide a gap too narrow, by a few tenths of an eV or, in the widest, by over 2 eV, so levels may lie further from one edge or both than is given, and one just inside the true gap may be missed. The edges' error also passes into the formation energies of charged states, and of those with a shallow or localised carrier.", "The chemical potentials rest on energies at 0 K in r²SCAN, by our DFT code, of the elements, the host and any competing phases, each relaxed within its symmetry and searched for lower magnetic states in small cells. Those phases were picked from lists of known and predicted crystals by earlier calculations and learned potentials' estimates, so one may have been missed. Unmeasured cells that seem to be only the host with a little of the guest weren't counted.", "The formation energy depends only on the difference between the two chemical potentials, and other pairs may give the same."], "on HSE06": ["Our DFT code then relaxed the perfect cell and eleven of the defect's structures in HSE06, on the same lattice. The perfect cell's atoms moved by up to 0.01 Å, which gained 0.07 eV, and the defect's structures were given the same moves beforehand. The valence-band top and the gap of 5.78 eV are HSE06's by our DFT code for the crystal's own cell, whose atoms were relaxed likewise, but on a k-mesh and with its symmetry kept. That widened the gap by 0.01 eV.", "At each structure's end our DFT code searched for a lower electronic state, with the net spin free. The atoms were held in that search, so it can miss a state that is lower only once they have moved. For the states that count it found none more than 0.03 eV lower.", "At a charge of +2 the defect was also relaxed from the structure and spin that it has in DD-RSH-CAM, which gave the state that counts, whose gain on relaxing is from there. At a charge of +1 the defect was also relaxed from the structure and spin that it has in DD-RSH-CAM, which gave no clearly lower state that it holds tightly. At a charge of 0 the defect was also relaxed from the structure and spin that it has in DD-RSH-CAM, which gave no clearly lower state that it holds tightly.", "With r²SCAN, VASP also relaxed the states that are stable or nearly so in a larger supercell, of 168 atoms whose images lie 13.9 Å apart, and corrected them likewise. That changed their energies by +0.02 eV at +2, +0.03 eV at +1, −0.01 eV at 0, +0.06 eV at −1 and +0.09 eV at −2. HSE06 wasn't run in that cell, and its energies at those charges are given the same changes. Any other charge takes the change of the nearest one that was repeated.", "As the Fermi level rises through the gap, the defect's charge goes from +1 to 0, then −1, then −2. (+1/0) lies 0.07 eV above the valence-band top and 5.72 eV below the conduction-band bottom. (0/−1) lies 0.88 eV above the valence-band top and 4.90 eV below the conduction-band bottom. (−1/−2) lies 3.84 eV above the valence-band top and 1.95 eV below the conduction-band bottom.", "Counting from the valence-band top, the study from r²SCAN's energies, in HSE06's gap of 5.77 eV on r²SCAN's structure, has (+1/0) at 0.69 eV; (0/−1) at 1.42 eV; (−1/−2) at 4.19 eV.", "At a charge of −2, with four unpaired electrons and 89% of the atoms' spin on one Fe, it has 4 N at 1.95 to 2.03 Å, where Si had 4 N at 1.69 to 1.73 Å, and lies 0.3 Å off the site, and one N atom has moved 0.8 Å away from the defect's site. At a charge of −1, with five unpaired electrons and 81% of the atoms' spin on one Fe, it has 4 N at 1.88 to 1.93 Å, where Si had 4 N at 1.69 to 1.73 Å. At a charge of 0, with four unpaired electrons and 82% of the atoms' spin on one Fe, it has 4 N at 1.84 to 1.91 Å, where Si had 4 N at 1.69 to 1.73 Å. At a charge of +1, with three unpaired electrons and 87% of the atoms' spin on one Fe, it has 4 N at 1.79 to 1.85 Å, where Si had 4 N at 1.69 to 1.73 Å.", "The defect's own relaxation in HSE06 gained 0.15 eV at +2, 0.02 eV at +1, 0.09 eV at 0, 0.01 eV at −1, 0.03 eV at −2, 0.06 eV at −3 and 0.05 eV at −4.", "At a charge of −2 the defect can capture a hole from the valence-band top, which frees 3.84 eV. The atoms then move, by 2.1 amu^½ Å in mass-weighted distance, and give 0.71 eV to phonons, so the emission peaks at 3.13 eV. Of that relaxation, 0.23 eV is the correction for the cell's size, mostly for the ions' polarisation beyond it. The motion and its forces are only those within the cell. By the forces that set off that motion, the phonons' mean energy is 110 meV, and so the Huang–Rhys factor is 6.5. That makes the band 0.66 eV wide at half its height in the cold, and 0.67 eV at 300 K. The two states' parabolas cross 3.4 eV up, which is the classical barrier to capture without light. Any error in HSE06's gap passes into these energies. Stiff modes rule the phonons' mean energy, so the Huang–Rhys factor is a lower bound. This isn't the light of a transition within Fe's own d or f shells, which wasn't calculated. This hybrid's light, as it's calculated here, wasn't checked against measurement.", "Where Fe has a partly filled d or f shell, its levels are less sure, since its starting structures and spins come from semilocal functionals, and a hybrid too can misplace such a shell.", "The level (+1/0) lies so near the valence-band top that the charge +1 may not be stable. HSE06 often makes so wide a gap too narrow, by a few tenths of an eV or, in the widest, by over 2 eV, so levels may lie further from one edge or both than is given, and one just inside the true gap may be missed."], "on DD-RSH-CAM": ["Our DFT code then relaxed the perfect cell and twelve of the defect's structures in DD-RSH-CAM, on the same lattice. The perfect cell's atoms moved by up to 0.05 Å, which gained 0.35 eV, and the defect's structures were given the same moves beforehand. The valence-band top and the gap of 7.46 eV are DD-RSH-CAM's by our DFT code for the crystal's own cell, whose atoms were relaxed likewise, but on a k-mesh and with its symmetry kept. That widened the gap by 0.04 eV. DD-RSH-CAM's share of exact exchange falls from 100% at short range to 30% at long range, which is the inverse of the crystal's electronic permittivity, and is half way between at 0.4 Å.", "At a charge of +2 the last holes include some on the host's atoms, up to 4.3 Å from the guest. Their level of 0.42 eV is hardly deeper, if at all, than that of a hole in the perfect crystal, which we estimate at 0.59 eV. So that charge isn't counted. Whether a charge more positive than +1 is stable isn't known.", "At each structure's end our DFT code searched for a lower electronic state, with the net spin free. The atoms were held in that search, so it can miss a state that is lower only once they have moved. For the states that count it found none more than 0.03 eV lower.", "At a charge of +2 the defect was also relaxed from the structure and spin that it has in HSE06, which gave no clearly lower state that it holds tightly. At a charge of +1 the defect was also relaxed from the structure and spin that it has in HSE06, which gave no clearly lower state that it holds tightly. At a charge of 0 the defect was also relaxed from the structure and spin that it has in HSE06, which gave no clearly lower state that it holds tightly.", "With r²SCAN, VASP also relaxed the states that are stable or nearly so in a larger supercell, of 168 atoms whose images lie 13.9 Å apart, and corrected them likewise. That changed their energies by +0.02 eV at +2, +0.03 eV at +1, −0.01 eV at 0, +0.06 eV at −1 and +0.09 eV at −2. DD-RSH-CAM wasn't run in that cell, and its energies at those charges are given the same changes. Any other charge takes the change of the nearest one that was repeated.", "As the Fermi level rises through the gap, the defect's charge seems to go from +2 to +1, then 0, then −1, then −2. (+2/+1) isn't settled, and came out 0.42 eV above the valence-band top and 7.03 eV below the conduction-band bottom. (+1/0) lies 0.91 eV above the valence-band top and 6.55 eV below the conduction-band bottom. (0/−1) lies 1.64 eV above the valence-band top and 5.82 eV below the conduction-band bottom. (−1/−2) lies 5.06 eV above the valence-band top and 2.39 eV below the conduction-band bottom.", "Counting from the valence-band top, the study from r²SCAN's energies, in HSE06's gap of 5.8 eV, has (+1/0) at 0.69 eV; (0/−1) at 1.42 eV; (−1/−2) at 4.19 eV. That puts (+1/0) 5.08 eV, (0/−1) 4.35 eV and (−1/−2) 1.58 eV below HSE06's conduction-band bottom.", "At a charge of −2, with four unpaired electrons and 93% of the atoms' spin on one Fe, it has 4 N at 1.98 to 2.05 Å, where Si had 4 N at 1.69 to 1.73 Å, and lies 0.3 Å off the site, and one N atom has moved 0.8 Å away from the defect's site. At a charge of −1, with five unpaired electrons and 87% of the atoms' spin on one Fe, it has 4 N at 1.88 to 1.93 Å, where Si had 4 N at 1.69 to 1.73 Å. At a charge of 0, with four unpaired electrons and 76% of the atoms' spin on one Fe, it has 4 N at 1.86 to 2.02 Å, where Si had 4 N at 1.69 to 1.73 Å. At a charge of +1, with three unpaired electrons and 68% of the atoms' spin on one Fe, it has 4 N at 1.82 to 1.99 Å, where Si had 4 N at 1.69 to 1.73 Å. At a charge of +2, with two unpaired electrons and 60% of the atoms' spin on one Fe, it has 4 N at 1.85 to 1.95 Å, where Si had 4 N at 1.69 to 1.73 Å.", "The defect's own relaxation in DD-RSH-CAM gained 1.75 eV at +2, 1.20 eV at +1, 0.81 eV at 0, 0.08 eV at −1, 0.18 eV at −2, 0.60 eV at −3 and 0.32 eV at −4.", "At a charge of −2 the defect can capture a hole from the valence-band top, which frees 5.06 eV. The atoms then move, by 2.3 amu^½ Å in mass-weighted distance, and give 0.88 eV to phonons, so the emission peaks at 4.18 eV. Of that relaxation, 0.24 eV is the correction for the cell's size, mostly for the ions' polarisation beyond it. The motion and its forces are only those within the cell. By the forces that set off that motion, the phonons' mean energy is 111 meV, and so the Huang–Rhys factor is 7.9. That makes the band 0.74 eV wide at half its height in the cold, and 0.75 eV at 300 K. The two states' parabolas cross 5.0 eV up, which is the classical barrier to capture without light. Any error in DD-RSH-CAM's gap passes into these energies. Stiff modes rule the phonons' mean energy, so the Huang–Rhys factor is a lower bound. This isn't the light of a transition within Fe's own d or f shells, which wasn't calculated. This hybrid's light, as it's calculated here, wasn't checked against measurement.", "Where Fe has a partly filled d or f shell, its levels are less sure, since its starting structures and spins come from semilocal functionals, and a hybrid too can misplace such a shell.", "The search can miss holes that are trapped on separate anions, and the hybrid was given a further start for them only where its notes say so, on one choice of atoms. So a state with several holes may lie lower than any here, by some tenths of an eV or more, which would move or add levels on the valence band's side."]}, "run_times": ["HSE06 single point, with a search for lower states, in our DFT code, 2 runs (84 atoms): 339 to 614 s each on 8 vCPUs (Intel Xeon).", "HSE06 relaxation, with a search for lower states, in our DFT code, 13 runs (84 atoms): 338 to 2,405 s each on 8 vCPUs (AMD EPYC, Intel Xeon).", "HSE06 band edges of the host in our DFT code (14 atoms): 15 s on 16 vCPUs (AMD EPYC).", "HSE06 relaxation of the host's own cell in our DFT code (14 atoms): 46 s on 8 vCPUs (Intel Xeon).", "HSE06 band edges of the host in our DFT code (14 atoms): 40 s on 8 vCPUs (AMD EPYC).", "DD-RSH-CAM single point, with a search for lower states, in our DFT code, 2 runs (84 atoms): 742 to 1,640 s each on 8 vCPUs (AMD EPYC, Intel Xeon).", "DD-RSH-CAM relaxation, with a search for lower states, in our DFT code, 14 runs (84 atoms): 696 to 10,042 s each on 8 vCPUs (AMD EPYC, Intel Xeon).", "DD-RSH-CAM band edges of the host in our DFT code (14 atoms): 22 s on 16 vCPUs (AMD EPYC).", "DD-RSH-CAM relaxation of the host's own cell in our DFT code (14 atoms): 86 s on 8 vCPUs (AMD EPYC).", "DD-RSH-CAM band edges of the host in our DFT code (14 atoms): 120 s on 8 vCPUs (Intel Xeon).", "HSE06 single point of a reference in our DFT code, 2 runs (1 to 2 atoms): 13 to 76 s each on 8 vCPUs (AMD EPYC).", "r²SCAN single point, with a search for lower states, in our DFT code, 5 runs (84 atoms): 43 to 216 s each on 8 vCPUs (AMD EPYC, Intel Xeon).", "r²SCAN single point of a reference in our DFT code, 2 runs (1 to 2 atoms): 3 to 4 s each on 8 vCPUs (AMD EPYC)."]}